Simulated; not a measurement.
{"formula": "TlNpS2Cl", "space_group": "P2_1/m", "property": "altermagnetism and spin splitting", "method": {"name": "r²SCAN+rVV10", "program": "dft", "known_error": "Its classing of a given order agreed with a second analysis for all 137 antiferromagnets in our tests, so it is as sure as the calculated order and structure."}, "notes": ["These values belong to the calculated collinear order, which may well not be the real one, and another order would have others.", "The values leave out spin–orbit coupling.", "The remaining notes are on the crystal's structure and ground state.", "A partly filled 5f shell has several states in r²SCAN, and a calculation can end in one that is up to 0.1 eV per atom above the lowest, with another gap and another ranking of the magnetic orders.", "The moments on neptunium are the spins alone, without the orbital moment, which opposes the spin and is usually as large or larger. The real moments on neptunium, and their order, may be quite different, or they may vanish.", "r²SCAN puts the filled 5f levels of neptunium too high and the empty ones too low, so the real gap may be much wider than r²SCAN's.", "With spin–orbit coupling a gap in r²SCAN+rVV10 is usually too narrow, so it needn't be nearer the real one than the gap without.", "r²SCAN+rVV10 can choose the wrong magnetic order, or give one to a crystal that really has none."], "values": {"is_altermagnet": false, "largest_spin_moment_within_a_sphere_μB": 2.87}, "structure": {"cell": {"a": 8.414, "b": 4.007, "c": 8.85, "beta": 104.75}, "sites": [["Tl", "2e", 0.1843, 0.25, 0.2483], ["Np", "2e", 0.6817, 0.25, 0.1593], ["S", "2e", 0.1239, 0.25, 0.8769], ["S", "2e", 0.5409, 0.25, 0.8427], ["Cl", "2e", 0.7857, 0.25, 0.4608]], "relaxed_in": "r²SCAN+rVV10", "starting_structure": "a calculated one from the Alexandria database"}, "ground_state": {"method": "r²SCAN+rVV10", "program": "dft", "energy_above_hull_meV_per_atom": 62, "magnetic_order": "antiferromagnetic"}, "notes_on_the_results": {"notes": ["In the calculated order, spins are parallel out to 4.01 Å, and opposed in all of the Np–Np pairs at 4.11 Å. The real crystal's pattern can be another.", "It isn't an altermagnet, since a translation takes one spin's atoms to the other's, which makes the two spins' bands the same at every k-point. None of the orders that were searched is one."]}}